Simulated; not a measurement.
{"material": "amorphous SiO₂/largely crystalline HfO₂ with an oxide layer of 75% Y and 25% Tl", "family": "dipole layers between amorphous silica and largely crystalline hafnia", "design": {"dopant": "Tl", "codopant": "Y", "share": 75}, "added_cations_1e14_per_cm2": {"Tl": 1.81, "Y": 5.44}, "method": "Learned potentials made this structure. NEP89 quenched the two films, and PET-MAD relaxed them, and then, with every mass set to 25 u, melted the middle of the stack at 5000 K, held it at 3200 K for 4.5 ps, cooled it to 1400 K in 9 ps and then to 100 K, and relaxed it. r²SCAN at 500 eV (PAW, Γ point, dipole correction) then relaxed it for up to 12 steps, towards 0.12 eV/Å. Atoms tagged 0 stayed where the potentials put them, and those tagged 2 moved as one body. The undoped stacks' and crystalline oxides' values were calculated beforehand in the DFT code, with the same PAW files. A threshold shift is the vacuum step of a blank, which is the same stack with a layer of HfO₂, less this stack's.", "check_against_measurements": "This method missed its check: for six elements, differences between mean shifts were 0.32 V off, where 0.25 was allowed and predicting no change gives 0.44. That supports a large change's direction, and not its size. The other quantities are unchecked. No measured shift was compared for Tl. Measured with Y alone, in other stacks: −0.14 V for 0.1 nm of its oxide, and −0.22 V for 0.7 nm (Zheng et al., IEEE Transactions on Electron Devices, 2022).", "limits": "There is no silicon channel, gate metal or fixed charge, and the layer was put at the interface by hand. The potentials have no explicit long-range electrostatics. PET-MAD's energies favour large dipoles more than r²SCAN's do, so it probably exaggerates differences between layers. The slab's free faces can set its gap. The melt's height is fixed by an assumed volume for each oxide, which the added thickness mostly repeats.", "note": "This is one small glass. Its step scatters from glass to glass by 0.6 to 1.2 V, depending on the layer, so only the mean of many is a prediction. A state's shares are as the DFT code divides it among the atoms, and another division would give other shares.", "zero_of_the_shifts": "The blank only adds HfO₂ to HfO₂, which should shift nothing, yet its vacuum step lies 0.26 ± 0.05 V from that of the stack with no layer, for an unknown cause. So the zero of these shifts is unsure by about that much, and those from the blank were mostly more negative than the measured ones.", "threshold_shift_of_all_cells_V": {"mean": -0.614, "standard_error": 0.071, "cells": 126, "mean_from_the_stack_with_no_layer": -0.345}, "r2SCAN": {"vacuum_step_hafnia_less_silica_eV": 0.231, "slab_gap_eV": 3.495, "highest_filled_state_shares": {"Si": 0.0, "O": 0.95, "Hf": 0.04, "Y": 0.0, "Tl": 0.0}, "lowest_empty_state_shares": {"Si": 0.03, "O": 0.34, "Hf": 0.01, "Y": 0.05, "Tl": 0.56}, "threshold_shift_V": -1.771, "largest_force_left_eV_per_angstrom": 0.103, "dopants": {"Tl": {"effective_coordination_number": 2.9, "oxygen_bond_angstrom": 2.696, "share_of_its_oxygens_on_Si": 0.67, "share_of_its_oxygens_on_Hf": 0.33}, "Y": {"effective_coordination_number": 5.12, "oxygen_bond_angstrom": 2.257, "share_of_its_oxygens_on_Si": 0.46, "share_of_its_oxygens_on_Hf": 0.68}}, "Si_O_Si_bridges": 40, "oxygens_on_one_Si": 16, "O_O_bonds": 0}, "structure_from_the_learned_potentials": {"cell_angstrom": [10.5, 10.5, 30.0], "elements": "Si O Si O O O O Si Si Si O Si Si O O O O O Si O O O Si Si O O Si O O Si Si O Si O O O O O Si O O Si O O O O O Si Si O O O O Si Si O O O O O O Si Si O O O O Si O Si O O O Hf Hf O Hf Hf O Hf Hf O O O O O O O O O Hf Hf Hf O O O O O O O Hf Hf Hf Hf O O O O Hf O O O Hf O O Hf O O O O O Hf O O O O O Hf O O O O Hf O Hf Hf Hf Hf O O O O O Hf O O Y O O Tl Y Tl O Y Y O O Y O O Y O", "tags": "111110010000110110011101010101100001001110000101001011000001110010111011222111211211211111222111121211121212111112122212112122121112111112111221111111111111111111", "positions_angstrom": [[6.105, 6.164, 9.714], [2.789, 7.416, 14.473], [0.768, 3.892, 10.804], [4.205, 4.939, 13.818], [7.46, 8.9, 12.213], [4.228, 0.771, 6.252], [3.615, 0.023, 8.607], [0.679, 6.928, 10.168], [8.544, 1.323, 6.368], [1.654, 8.799, 6.872], [7.317, 7.693, 6.349], [6.32, 3.353, 6.404], [7.309, 4.691, 15.637], [9.925, 2.956, 10.801], [10.498, 6.438, 8.793], [7.536, 3.463, 9.979], [0.216, 8.256, 10.964], [3.289, 8.769, 6.703], [4.272, 9.977, 7.222], [6.851, 6.482, 11.075], [0.041, 10.331, 12.486], [8.17, 6.581, 13.217], [1.027, 1.058, 6.084], [6.028, 3.172, 9.426], [3.034, 5.487, 8.269], [5.114, 2.293, 10.411], [7.544, 6.204, 6.992], [2.243, 7.28, 9.973], [8.376, 9.32, 8.232], [3.785, 3.698, 14.86], [8.383, 2.444, 10.886], [3.107, 3.1, 7.378], [0.102, 6.146, 7.214], [7.594, 2.522, 5.82], [7.888, 10.376, 5.952], [7.938, 2.408, 12.409], [9.104, 5.886, 6.685], [1.35, 9.315, 8.414], [0.418, 9.922, 11.004], [9.929, 10.443, 9.862], [0.537, 5.557, 11.104], [2.081, 4.222, 7.914], [1.308, 1.248, 7.689], [0.946, 4.78, 6.906], [2.177, 1.953, 5.305], [1.809, 3.515, 11.964], [8.712, 1.345, 8.012], [6.973, 7.371, 12.431], [7.343, 9.203, 6.952], [6.665, 4.953, 6.412], [4.53, 3.644, 16.279], [1.139, 9.95, 5.825], [4.002, 2.388, 13.912], [3.427, 6.213, 9.696], [8.544, 0.18, 9.136], [5.803, 9.532, 7.344], [6.145, 2.661, 7.883], [0.892, 7.412, 6.564], [7.179, 6.339, 8.571], [7.76, 0.956, 10.339], [1.403, 3.722, 9.312], [8.196, 2.474, 14.014], [2.012, 0.276, 8.8], [4.918, 3.121, 5.567], [3.466, 5.412, 11.112], [10.025, 1.533, 5.723], [1.786, 0.235, 10.433], [9.241, 6.656, 14.415], [5.429, 4.688, 9.546], [3.613, 2.255, 6.078], [4.79, 7.104, 9.5], [5.55, 7.348, 13.155], [1.996, 9.521, 22.846], [9.002, 7.85, 23.976], [0.263, 5.413, 22.368], [0.18, 6.172, 20.35], [9.035, 2.519, 21.765], [0.274, 4.353, 15.412], [9.012, 4.424, 22.873], [3.842, 5.427, 18.463], [7.346, 5.225, 18.793], [7.253, 6.605, 24.104], [7.273, 1.298, 17.749], [7.261, 3.515, 21.265], [5.501, 1.458, 23.55], [7.235, 0.977, 21.57], [8.476, 6.853, 18.327], [5.492, 4.225, 18.772], [3.747, 3.508, 21.308], [7.224, 8.785, 20.781], [3.744, 0.122, 23.383], [7.245, 0.122, 23.395], [5.5, 7.858, 23.969], [10.319, 0.899, 17.66], [5.558, 1.687, 19.689], [2.297, 4.219, 18.683], [0.146, 8.835, 20.485], [3.755, 9.044, 24.686], [0.055, 3.515, 17.152], [9.003, 1.454, 23.566], [0.327, 0.201, 19.437], [5.572, 2.441, 17.712], [5.456, 7.824, 20.294], [3.763, 5.417, 22.366], [3.884, 6.171, 20.377], [2.002, 1.458, 23.548], [7.293, 6.178, 20.52], [1.992, 6.951, 22.169], [9.05, 2.35, 17.921], [3.802, 0.989, 21.566], [9.077, 4.197, 19.045], [7.44, 3.83, 17.026], [2.019, 2.439, 21.678], [5.513, 4.43, 22.863], [8.99, 1.576, 19.795], [0.242, 0.12, 23.393], [5.493, 6.95, 22.164], [3.753, 6.603, 24.107], [8.65, 9.46, 18.839], [0.248, 9.04, 24.695], [2.011, 6.764, 18.626], [7.234, 0.199, 19.668], [7.242, 9.043, 24.695], [9.266, 8.134, 15.049], [2.012, 4.428, 22.865], [0.253, 6.599, 24.113], [0.277, 3.503, 21.29], [7.268, 5.414, 22.366], [1.868, 1.455, 19.813], [2.166, 4.096, 14.902], [4.207, 1.111, 17.376], [5.502, 9.523, 22.834], [4.766, 7.017, 14.987], [1.836, 9.427, 18.634], [0.541, 5.079, 18.574], [8.905, 7.782, 20.18], [5.475, 2.512, 21.73], [1.999, 7.853, 23.975], [7.071, 3.596, 14.477], [6.356, 5.952, 15.803], [0.165, 0.93, 21.566], [9.006, 6.947, 22.168], [8.996, 9.517, 22.849], [1.914, 7.856, 20.26], [3.699, 8.79, 20.483], [5.773, 6.842, 18.521], [2.21, 5.866, 13.075], [8.791, 5.418, 15.444], [5.506, 8.633, 15.781], [5.22, 10.068, 11.171], [6.956, 8.349, 17.345], [3.525, 0.187, 15.29], [0.185, 6.024, 13.988], [4.006, 3.396, 11.941], [1.897, 7.662, 16.635], [7.992, 0.996, 14.585], [3.689, 6.46, 16.725], [8.831, 9.799, 13.635], [9.656, 3.039, 14.402], [0.572, 5.98, 16.724], [3.687, 0.26, 19.35], [5.749, 9.503, 18.861]]}, "structure_after_r2SCAN": {"cell_angstrom": [10.5, 10.5, 30.0], "elements": "Si O Si O O O O Si Si Si O Si Si O O O O O Si O O O Si Si O O Si O O Si Si O Si O O O O O Si O O Si O O O O O Si Si O O O O Si Si O O O O O O Si Si O O O O Si O Si O O O Hf Hf O Hf Hf O Hf Hf O O O O O O O O O Hf Hf Hf O O O O O O O Hf Hf Hf Hf O O O O Hf O O O Hf O O Hf O O O O O Hf O O O O O Hf O O O O Hf O Hf Hf Hf Hf O O O O O Hf O O Y O O Tl Y Tl O Y Y O O Y O O Y O", "tags": "111110010000110110011101010101100001001110000101001011000001110010111011222111211211211111222111121211121212111112122212112122121112111112111221111111111111111111", "positions_angstrom": [[6.081, 6.164, 9.702], [2.614, 7.174, 14.537], [0.692, 3.858, 10.775], [4.025, 4.715, 13.883], [7.425, 8.71, 12.435], [4.228, 0.771, 6.252], [3.615, 0.023, 8.607], [0.662, 6.905, 10.181], [8.544, 1.323, 6.368], [1.654, 8.799, 6.872], [7.317, 7.693, 6.349], [6.32, 3.353, 6.404], [7.132, 4.399, 15.675], [9.85, 2.925, 10.775], [10.498, 6.438, 8.793], [7.486, 3.468, 9.966], [0.185, 8.241, 10.945], [3.289, 8.769, 6.703], [4.272, 9.977, 7.222], [6.808, 6.46, 11.074], [0.012, 10.25, 12.523], [8.02, 6.277, 13.26], [1.027, 1.058, 6.084], [5.98, 3.188, 9.413], [3.034, 5.487, 8.269], [5.06, 2.309, 10.378], [7.544, 6.204, 6.992], [2.226, 7.234, 10.009], [8.376, 9.32, 8.232], [3.608, 3.408, 14.861], [8.304, 2.423, 10.857], [3.107, 3.1, 7.378], [0.102, 6.146, 7.214], [7.594, 2.522, 5.82], [7.888, 10.376, 5.952], [7.778, 2.342, 12.346], [9.104, 5.886, 6.685], [1.35, 9.315, 8.414], [0.401, 9.904, 11.027], [9.898, 10.445, 9.905], [0.471, 5.52, 11.092], [2.081, 4.222, 7.914], [1.308, 1.248, 7.689], [0.946, 4.78, 6.906], [2.177, 1.953, 5.305], [1.694, 3.461, 11.962], [8.712, 1.345, 8.012], [6.875, 7.18, 12.53], [7.343, 9.203, 6.952], [6.665, 4.953, 6.412], [4.325, 3.259, 16.288], [1.139, 9.95, 5.825], [3.873, 2.171, 13.834], [3.414, 6.169, 9.733], [8.544, 0.18, 9.136], [5.803, 9.532, 7.344], [6.145, 2.661, 7.883], [0.892, 7.412, 6.564], [7.179, 6.339, 8.571], [7.694, 0.933, 10.294], [1.375, 3.706, 9.298], [8.004, 2.285, 13.952], [2.012, 0.276, 8.8], [4.918, 3.121, 5.567], [3.425, 5.314, 11.113], [10.025, 1.533, 5.723], [1.752, 0.239, 10.431], [9.092, 6.345, 14.456], [5.403, 4.705, 9.46], [3.613, 2.255, 6.078], [4.756, 7.092, 9.534], [5.443, 7.112, 13.227], [1.753, 8.95, 22.86], [8.759, 7.279, 23.99], [0.02, 4.842, 22.382], [-0.031, 5.638, 20.37], [8.794, 1.963, 21.79], [0.104, 4.008, 15.434], [8.768, 3.852, 22.887], [3.629, 4.962, 18.453], [7.123, 4.732, 18.826], [7.01, 6.034, 24.118], [7.04, 0.864, 17.74], [7.016, 2.966, 21.283], [5.257, 0.886, 23.564], [6.996, 0.427, 21.585], [8.236, 6.374, 18.375], [5.269, 3.745, 18.788], [3.497, 2.953, 21.322], [6.985, 8.266, 20.788], [3.5, -0.449, 23.397], [7.001, -0.45, 23.408], [5.256, 7.287, 23.983], [10.076, 0.438, 17.64], [5.318, 1.188, 19.692], [2.09, 3.727, 18.637], [-0.082, 8.31, 20.487], [3.512, 8.473, 24.7], [-0.184, 3.082, 17.114], [8.76, 0.882, 23.58], [0.058, -0.319, 19.422], [5.334, 1.98, 17.728], [5.204, 7.309, 20.341], [3.52, 4.845, 22.38], [3.656, 5.634, 20.396], [1.759, 0.886, 23.562], [7.062, 5.651, 20.552], [1.748, 6.38, 22.183], [8.825, 1.896, 17.922], [3.558, 0.434, 21.579], [8.858, 3.709, 19.064], [7.243, 3.446, 17.0], [1.777, 1.874, 21.705], [5.27, 3.859, 22.877], [8.756, 1.084, 19.791], [-0.001, -0.452, 23.407], [5.25, 6.379, 22.178], [3.509, 6.032, 24.121], [8.435, 8.989, 18.87], [0.005, 8.468, 24.708], [1.813, 6.256, 18.672], [6.992, -0.285, 19.674], [6.999, 8.472, 24.709], [9.165, 7.831, 15.067], [1.769, 3.856, 22.879], [0.01, 6.028, 24.127], [0.036, 2.945, 21.308], [7.025, 4.843, 22.38], [1.611, 0.912, 19.828], [1.993, 3.785, 14.909], [3.962, 0.671, 17.379], [5.258, 8.952, 22.848], [4.57, 6.713, 15.035], [1.578, 8.912, 18.569], [0.336, 4.588, 18.584], [8.663, 7.27, 20.228], [5.228, 1.961, 21.755], [1.756, 7.282, 23.989], [6.88, 3.382, 14.449], [6.187, 5.666, 15.883], [-0.096, 0.363, 21.577], [8.762, 6.376, 22.182], [8.753, 8.946, 22.863], [1.672, 7.315, 20.32], [3.439, 8.273, 20.484], [5.532, 6.356, 18.569], [2.039, 5.653, 13.116], [8.62, 5.117, 15.486], [5.281, 8.311, 15.867], [5.402, 10.16, 11.623], [6.725, 7.857, 17.4], [3.442, -0.149, 15.215], [0.028, 5.712, 14.02], [3.896, 3.262, 11.937], [1.685, 7.29, 16.756], [7.761, 0.783, 14.451], [3.49, 6.072, 16.743], [8.874, 9.609, 13.766], [9.48, 2.778, 14.341], [0.359, 5.576, 16.777], [3.442, -0.251, 19.343], [5.505, 9.019, 18.896]]}, "run_times": ["melt and quench of 2 cells with the learned potential PET-MAD, 64 runs (162 atoms): 1,993 to 5,493 s each on 4 vCPUs (AMD EPYC, Intel Xeon).", "r²SCAN relaxation, 126 runs (162 atoms): 98 to 1,571 s each on 16 vCPUs (AMD EPYC, Intel Xeon).", "HSE06 single point, 3 runs (162 atoms): 834 to 1,563 s each on 16 vCPUs (Intel Xeon)."]}